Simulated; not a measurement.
{"formula": "V6GaSb", "space_group": "Pm-3", "property": "magnetic ground state among collinear orders", "method": {"name": "r²SCAN", "program": "dft", "known_error": "On metals of V to Ni other than oxides and halides in our tests, it told rightly whether a magnet has a net moment or is an antiferromagnet in 82 of 96, made strong magnets' net moments 14% too large on average, and gave moments to 13 of 22 that have no magnetic order. Its competing phases and elements may have used any of our builds. Put on one zero, their energies agreed within 0.13 meV per atom in nine of ten, but about one magnetic run in fifty ended in another state."}, "notes": ["The moments are spins alone, and a site's is that within a sphere whose radius is about 0.4 of its atom's shortest bond.", "The values with spin–orbit coupling rest on a further run, with no atom moved and the spins started along c. All the others leave it out.", "Moments that are too large can reverse the polarisation's sign, as they do in iron.", "In our tests r²SCAN made most magnetic metals' net moments too large, a few by over half. A weak moment can be several times too large, and even a large one may not be real."], "caution": "Some of these results are doubtful; see the notes after them.", "values": {"magnetic_order": "ferrimagnetic", "kind_of_order_is_decided_in_this_method": true, "net_moment_μB_per_formula_unit": 1.21, "magnetisation_T": 0.12, "site_moments_μB": {"V": {"from": -0.55, "to": 0.7}}, "spin_polarisation_at_fermi_level_percent": -33, "with_spin_orbit": {"sizes_of_spin_moments_μB": {"V": {"from": 0.16, "to": 0.64}}, "net_spin_moment_μB_per_formula_unit": 1.07}, "without_it_on_the_same_k_points": {"sizes_of_spin_moments_μB": {"V": {"from": 0.16, "to": 0.64}}, "net_spin_moment_μB_per_formula_unit": 1.07}, "list_of_orders": [{"order": "parallel spins (0.2 μB on V)", "energy_meV_per_magnetic_atom": 0}, {"order": "spins opposed in all of the V–V pairs at 2.34 Å (0.6 μB on only 1/3 of the V)", "energy_meV_per_magnetic_atom": 2.6}, {"order": "spins opposed in all of the V–V pairs at 2.34 Å and half at 2.96 Å (0.2 μB on V)", "energy_meV_per_magnetic_atom": 8.9}, {"order": "no moments", "energy_meV_per_magnetic_atom": 10.1}]}, "structure": {"cell": {"a": 4.845}, "sites": [["V", "6f", 0.2419, 0, 0.5], ["Ga", "1a", 0, 0, 0], ["Sb", "1b", 0.5, 0.5, 0.5]], "relaxed_in": "r²SCAN", "starting_structure": "a calculated one from the Materials Project"}, "ground_state": {"method": "r²SCAN", "program": "dft", "energy_above_hull_meV_per_atom": 47}, "notes_on_the_results": {"notes": ["By their coarse meshes of k-points, the list's energies can be several meV off.", "The polarisation is averaged over about 0.1 eV, and is negative since it favours the minority spin.", "Spins are opposed in all of the V–V pairs at 2.34 Å and in all at 2.50 Å.", "This is the lowest state found from 11 collinear starts. The list's distances and energies, per magnetic atom, are from rougher runs with fewer k-points, on the structure relaxed from parallel spins. The order that ends lowest has 1/3 at 2.34 Å and 1/3 at 2.96 Å opposed. With the two compared states relaxed and with the full k-points, this state lies 4.1 meV per magnetic atom below parallel spins. The atoms that count as magnetic here are 1/3 of the V.", "In its magnetic order, a distortion strains the crystal by up to 0.5% and shifts atoms by up to 0.02 Å, which is averaged out in the structure that is given."]}}